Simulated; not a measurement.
{"formula": "Co2B", "space_group": "I4/mcm", "property": "optical response and colour of a metal", "method": {"name": "r²SCAN", "program": "dft", "known_error": "In our tests on 21 metals, its reflectance near 633 nm missed the measured one by 4 percentage points in the median, but by 19 to 28 in copper, TiN and AuAl₂, and in an earlier test by 38 in VN."}, "notes": ["The spectrum is that of independent particles, without local fields or spin–orbit coupling. The free electrons' damping isn't calculated, but taken as 0.1 eV. The transitions between bands are smeared by 0.1 eV, and their lifetimes, which would smooth peaks and dips, are left out.", "A reflectance is a flat surface's at normal incidence, and the colour is that of its mirror reflection in daylight. They and ε are means over polarisations. The film is free-standing and has that mean ε, and the sunlight is AM1.5G. The sphere is far smaller than the wavelength, and a value for a range is a mean over photon energy. The dip is the lowest clear local minimum from 390 to 750 nm, and its place is only rough.", "These are the figures of the magnetic order that is given, and can change much with that order. The plasma energy and colour can be far off if the moments are false.", "The lowest plasmon is taken as the first energy at which ε₁ rises through zero with an ε₂ under 2, or under 5 if that zero is sharp. The strongest peak of energy loss can lie far higher. Over 8 eV ε₁ often grazes zero, so the plasmon can be many eV wide, and another zero could have counted. Its energy hasn't been tested against measurement.", "The remaining notes are on the crystal's structure and ground state.", "r²SCAN puts the magnetic metals Cr, Fe and Co too low in energy beside many of their compounds, so one that has been made can seem unstable, most of all where that element is among its competing phases.", "r²SCAN can give a metal moments that are too large, or that the real one lacks, and can choose the wrong order."], "structure": {"cell": {"a": 4.925, "c": 4.256}, "sites": [["Co", "8h", 0.1688, 0.6688, 0], ["B", "4a", 0, 0, 0.25]], "relaxed_in": "r²SCAN", "starting_structure": "a measured one from the Crystallography Open Database"}, "values": {"unscreened_plasma_energy_of_free_electrons_eV": 4.29, "least_unscreened_plasma_energy_over_polarisations_eV": 3.86, "polarisation_of_plasmon_and_onset": "across c", "lowest_plasmon_eV": 23.78, "interband_onset_eV": null, "reflectance_percent": {"450 nm": 53, "550 nm": 53, "633 nm": 57, "650 nm": 58}, "permittivity_at_633_nm": {"ε1": -1.1, "ε2": 22}, "dip_in_reflectance": {"wavelength_nm": 490, "reflectance_percent": 49}, "interband_ε2": {"0.5 eV": 70, "0.75 eV": 54, "1 eV": 36, "1.25 eV": 31, "1.5 eV": 27, "2 eV": 21, "3 eV": 21, "5 eV": 7.7}, "plasmonic_quality_−ε1/ε2_at_633_nm": 0.05, "colour_CIELAB": {"L*": 78, "a*": 4, "b*": 0, "C*": 4}, "sunlight_absorbed_by_an_opaque_piece_percent": 40, "daylight_through_a_10_nm_film_percent": 23, "width_of_hyperbolic_range_eV": 0.0, "absorption_of_a_small_sphere_in_water_um2_per_um3": {"400 to 700 nm": 12, "700 to 1350 nm": 4.8}, "mean_interband_ε2_from_800_to_2500_nm": 41}, "ground_state": {"method": "r²SCAN", "program": "dft", "energy_above_hull_meV_per_atom": 9, "magnetic_order": "ferromagnetic"}, "notes_on_the_results": {"notes": ["The DFT code found the electrons' ground state again for the spectrum, with its own PAW datasets, at the structure that an earlier build had relaxed. The spectrum's ε₁ includes, at each photon energy, the part from the empty bands above those that are summed, and from the atoms' cores where their datasets allow that.", "The free electrons' plasma energy is 4.29 eV (4.5 across c and 3.9 along c). The plasmon is given for light polarised across c, where the crystal conducts best. That polarisation's ε₁ first rises through zero at 2.41 eV, but with an ε₂ of 17 that is too damped to count as a plasmon. The lowest zero that is sharp, or has little loss, is the plasmon at 23.78 eV.", "Up to 8 eV, the mean ε₂ of the transitions between bands has a local peak of 22 at 2.9 eV. For light polarised across c, the ε₂ of the transitions between bands is already over 1 at 0.3 eV, the lowest energy that is looked at, so no onset is given. A clear window, in which it stays under 1 just above the plasmon, is looked for only where the plasmon lies under 5 eV.", "At 633 nm, by axis, ε is −5.2 + 22i across c and 7.3 + 22i along c. Depending on the polarisation, it reflects 60% across c and 51% along c, a contrast of 8 points by the unrounded values.", "The absorption of a small sphere of it in water has no strong, clear peak between 0.5 and 5 eV, but rises to 59 μm² per μm³ by 5 eV. The sphere's plasmon needs ε₁ near −3.5 and a small ε₂.", "From 5.06 eV to 8 eV, the highest that is looked at, ε₁ is negative for one polarisation and positive for another, and that is the widest of several such stretches. But to count as hyperbolic it has to be larger in size than ε₂ in both, and no such range is 0.05 eV wide. Within that stretch it comes nearest at 6.06 eV, where ε is −2.7 + 7.0i across c and 2.1 + 5.4i along c."]}, "run_times": {"this_property": ["r²SCAN single point with independent-particle optics (6 atoms, 12×12×12 k-mesh, 40 empty bands, k·p interpolation between the k-points, spin-polarised): 85 s on 16 vCPUs (Intel Xeon)."]}}